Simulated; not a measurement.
{"formula": "Y3S2", "space_group": "R-3m", "property": "orbital make-up of the electronic states", "method": {"name": "r²SCAN, with Löwdin's projections of the states", "program": "our DFT code", "known_error": "In our tests on 61 crystals, our DFT code and VASP agreed within 0.05 eV on a centre and 1 point on a share nine times in ten, but another choice of orbitals often changes a share by 10 to 60% of itself, and typically moves a centre by 0.1 eV, or by 0.3 for an early metal's d and 0.7 for a metal's p."}, "notes": ["Our DFT code projects the states on free atoms' orbitals, made orthogonal by Löwdin's method, and our own script averages over energy, so counts and shares are approximate.", "A shell's centre is the mean energy of the middle 80% of its filled states, over all its element's atoms, and its marks are the means around their 10% and 90% points. Its count includes its share of the bonds, so a formally empty shell has one too.", "Energies are from the Fermi level, and states are counted down to −17 eV. A shell may have gaps between its marks, so its centre is a mean and needn't be a level. Weight in a distant band can pull a mark far out, and the centre too.", "Densities of states are of both spins, and are converged to about 5%, except beside narrow peaks and in dips. Those at the Fermi level are averaged over about 0.1 eV, so beside a steep edge they take in its tail.", "The rest of the states lies in shells that aren't named, such as most elements' outer s, or in no orbital, as between the atoms. Most metals' empty p shells aren't projected on, so their neighbours' counts and shares take in part of that weight.", "The d shell of Y is wide enough to take in part of the neighbours' states, so its weight in the filled states and at the Fermi level can be too high.", "The remaining notes are on the crystal's structure and ground state.", "r²SCAN can give a metal moments that are too large, or that the real one lacks, and can choose the wrong order."], "structure": {"cell": {"a": 3.83, "c": 28.496}, "sites": [["Y", "3a", 0, 0, 0], ["Y", "6c", 0, 0, 0.2172], ["S", "6c", 0, 0, 0.3906]], "relaxed_in": "r²SCAN", "starting_structure": "a calculated one from the Alexandria database"}, "values": {"filled_shells": {"Y 4d": {"electrons_per_atom": 2.1, "centre_eV": -2.84, "lower_mark_eV": null, "upper_mark_eV": -0.4}, "S 3p": {"electrons_per_atom": 4.6, "centre_eV": -5.43, "lower_mark_eV": -6.4, "upper_mark_eV": -4.6}}, "states_at_the_fermi_level_per_eV_per_atom": 0.35, "mean_states_per_eV_per_atom_in_ranges_from_the_fermi_level": {"−1.5 to 0 eV": 0.51, "−0.3 to 0 eV": 0.37, "0 to 0.3 eV": 0.65, "0 to 1.5 eV": 0.65}, "shares_at_the_fermi_level_percent": {"Y 4d": 85, "S 3p": 5, "the rest": 10}, "states_at_the_fermi_level_per_eV_per_atom_of_its_element": {"Y 4d": 0.49, "S 3p": 0.046}}, "ground_state": {"method": "r²SCAN", "program": "our DFT code", "energy_above_hull_meV_per_atom": 0, "magnetic_order": "ferromagnetic", "kind_of_order_is_decided_in_this_method": false}, "notes_on_the_results": {"notes": ["Part of Y 4d lies far down, among the s bands, which pull its lower mark down to −9.3 eV, so that isn't given as a value.", "Within 1.5 eV of the Fermi level the density of states, per eV and atom and averaged over about 0.1 eV, is highest (0.87) at the upper end of that range. Within 1.5 eV of the Fermi level it is lowest (0.33) at −0.05 eV."]}, "run_times": {"this_property": ["Our DFT code, r²SCAN single point with density of states (5 atoms, 11×11×11 k-mesh, 20×20×20 k-mesh for the density of states, spin-polarised): 38 s on 16 vCPUs (AMD EPYC)."]}}